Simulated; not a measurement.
{"series": "Selective deposition: a layer of EtSH [ethanethiol] on each surface", "what_changes": "the surface", "about": "These values are gathered from the members' own records, and the series may have further members that aren't given here. A pair of members is compared in the methods that have both. The methods disagree on it if two put it in opposite orders, each by more than any stated margin, and it's otherwise too close to tell if one is within that margin. Signs are counted likewise. A percentage is null where the mean size is within the margin. Agreement between methods doesn't show that they're right.", "quantities": [{"quantity": "the energy of adding the first molecule, in eV", "methods_and_checks": [{"for": ["amorphous Al₂O₃ with 7.2 OH per nm²", "amorphous HfO₂ with 6.7 OH per nm²", "amorphous Si₃N₄ with 4.3 NH₂ and 4.3 NH per nm²"], "about": "Plane-wave PAW DFT on slabs in the DFT code, with no zero-point terms. Learned potentials proposed the packings, r²SCAN+rVV10 relaxed them, and any other method is a single point on those. Each energy is that of its own equation, and the full layer is by our own criterion. A lower packing may exist. This method's transition states missed our check against measurements: r²SCAN+rVV10 put 18 of 19, mostly of small molecules on silicon and metals, lower against the gas than experiments do, and was off by 0.38 eV on average (76% of their mean size, or 3.7 decades in a rate at 250 °C), and rev-vdW-DF2 by 0.30 eV (59%). A second check judged r²SCAN+rVV10's mean errors by pass marks that we fixed beforehand. Its measurements are mostly of small molecules, and its desorptions mostly of weakly bound ones, near 200 K. The 55 free-energy barriers to desorption from metals were 22% off, mostly too high, which passes, but is no better than guessing one value for all (rev-vdW-DF2 was 30% off, mostly too low, and misses). Without Au and Ag r²SCAN+rVV10's error is 32%, which would miss. The 31 on bare oxides and graphite were 18% off, which passes (rev-vdW-DF2 was 29% off, and misses). The 20 prefactors of desorption were 1.5 decades off, mostly too high, which only just passes, but is no better than guessing one value for all. The 16 free-energy barriers to a first reaction on metals were 26% off, mostly too low, which misses (rev-vdW-DF2 was 26% off, mostly too low, and misses). The 14 free-energy barriers to a layer's decomposition on metals were 51% off, mostly too high, which misses, and is no better than guessing one value for all (rev-vdW-DF2 was 50% off, and misses). The worst was four times too high, in a perfect layer that left its fragments no free site, and 3 more layers gave no value. The 10 chances that a precursor reacts at a collision were 4.2 decades off, too high in 8, which misses, and is no better than guessing one value for all (rev-vdW-DF2 was 4.0 decades off, too high in 8, and misses). About half of those references are our estimates from the dose that saturates a face, whereas the calculation is for its best site. The 12 chances that H₂ or CH₄ reacts at a collision with a metal were 1.6 decades off, too high in 12, which passes (rev-vdW-DF2 was 1.0 decades off, too high in 10, and passes). The 43 full layers' densities were 27% off, which misses. On metals the outcome was right for 42 of 43 molecules that react on heating, and 18 of 27 that leave whole, which misses. Another 5 of its slowest cases hadn't ended. No rate was checked for a precursor of Mo, Ru or Hf, on a native oxide, or for any precursor on a layer. These are calculated steps on ideal slabs, and no forecast of whether or where a film grows, even where the methods agree. A rule that we built on such steps called 22 of 50 published cases of selective deposition rightly (44%), where always saying “no selectivity” gets 25."}, {"for": ["bare Cu(111)", "bare Mo(110)", "bare Ru(0001)", "bare TiN(100)", "bare W(110)"], "about": "Plane-wave PAW DFT on slabs in the DFT code, with no zero-point terms. Learned potentials proposed the packings, r²SCAN+rVV10 relaxed them, and any other method is a single point on those. Each energy is that of its own equation, and the full layer is by our own criterion. A lower packing may exist. This method's transition states missed our check against measurements: r²SCAN+rVV10 put 18 of 19, mostly of small molecules on silicon and metals, lower against the gas than experiments do, and was off by 0.38 eV on average (76% of their mean size, or 3.7 decades in a rate at 250 °C), and rev-vdW-DF2 by 0.30 eV (59%). A second check judged r²SCAN+rVV10's mean errors by pass marks that we fixed beforehand. Its measurements are mostly of small molecules, and its desorptions mostly of weakly bound ones, near 200 K. The 55 free-energy barriers to desorption from metals were 22% off, mostly too high, which passes, but is no better than guessing one value for all (rev-vdW-DF2 was 30% off, mostly too low, and misses). Without Au and Ag r²SCAN+rVV10's error is 32%, which would miss. The 31 on bare oxides and graphite were 18% off, which passes (rev-vdW-DF2 was 29% off, and misses). The 20 prefactors of desorption were 1.5 decades off, mostly too high, which only just passes, but is no better than guessing one value for all. The 16 free-energy barriers to a first reaction on metals were 26% off, mostly too low, which misses (rev-vdW-DF2 was 26% off, mostly too low, and misses). The 14 free-energy barriers to a layer's decomposition on metals were 51% off, mostly too high, which misses, and is no better than guessing one value for all (rev-vdW-DF2 was 50% off, and misses). The worst was four times too high, in a perfect layer that left its fragments no free site, and 3 more layers gave no value. The 10 chances that a precursor reacts at a collision were 4.2 decades off, too high in 8, which misses, and is no better than guessing one value for all (rev-vdW-DF2 was 4.0 decades off, too high in 8, and misses). About half of those references are our estimates from the dose that saturates a face, whereas the calculation is for its best site. The 12 chances that H₂ or CH₄ reacts at a collision with a metal were 1.6 decades off, too high in 12, which passes (rev-vdW-DF2 was 1.0 decades off, too high in 10, and passes). The 43 full layers' densities were 27% off, which misses. On metals the outcome was right for 42 of 43 molecules that react on heating, and 18 of 27 that leave whole, which misses. Another 5 of its slowest cases hadn't ended. No rate was checked for a precursor of Mo, Ru or Hf, on a native oxide, or for any precursor on a layer. The agreement is also counted without RPBE, for lack of a dispersion term. These are calculated steps on ideal slabs, and no forecast of whether or where a film grows, even where the methods agree. A rule that we built on such steps called 22 of 50 published cases of selective deposition rightly (44%), where always saying “no selectivity” gets 25."}], "members": [{"member": "amorphous Al₂O₃ with 7.2 OH per nm²", "note": "EtSH + OH* → C₂H₅S* + H₂O, up to 4.5 per nm². Its own record lists a doubt.", "r²SCAN+rVV10": 0.21, "rev-vdW-DF2": 0.22, "optB88-vdW": 0.15, "HSE06-D3(BJ)": 0.04, "ωB97M-V": 0.17}, {"member": "amorphous HfO₂ with 6.7 OH per nm²", "note": "EtSH + OH* → C₂H₅S* + H₂O, up to 3.3 per nm².", "r²SCAN+rVV10": 0.02, "rev-vdW-DF2": 0.06, "optB88-vdW": 0.02, "HSE06-D3(BJ)": -0.23, "ωB97M-V": 0.03}, {"member": "amorphous Si₃N₄ with 4.3 NH₂ and 4.3 NH per nm²", "note": "EtSH + NH₂* → C₂H₅S* + NH₃, up to 3.4 per nm². Its own record lists a doubt.", "r²SCAN+rVV10": -0.31, "rev-vdW-DF2": -0.34, "optB88-vdW": -0.4, "HSE06-D3(BJ)": -0.48, "ωB97M-V": -0.33}, {"member": "bare Cu(111)", "note": "EtSH → C₂H₅S* + ½ H₂ (scission of its S–H bond), up to 6.1 per nm².", "r²SCAN+rVV10": -1.36, "rev-vdW-DF2": -1.1, "optB88-vdW": -1.13, "RPBE": -0.32}, {"member": "bare Mo(110)", "note": "EtSH → C₂H₅S* + ½ H₂ (a reaction in which its S–H bond parts), up to 5.9 per nm².", "r²SCAN+rVV10": -2.87, "rev-vdW-DF2": -2.68, "optB88-vdW": -2.63, "RPBE": -1.88}, {"member": "bare Ru(0001)", "note": "EtSH → C₂H₅S* + ½ H₂ (a reaction in which its S–H bond parts), up to 6.3 per nm².", "r²SCAN+rVV10": -2.73, "rev-vdW-DF2": -2.5, "optB88-vdW": -2.42, "RPBE": -1.64}, {"member": "bare W(110)", "note": "EtSH → C₂H₅S* + ½ H₂ (scission of its S–H bond), up to 6.1 per nm². Its own record lists a doubt.", "r²SCAN+rVV10": -2.71, "rev-vdW-DF2": -2.48, "optB88-vdW": -2.44, "RPBE": -1.71}]}, {"quantity": "the mean energy of adding a molecule, up to the full layer, in eV", "methods_and_checks": [{"for": ["amorphous Al₂O₃ with 7.2 OH per nm²", "amorphous HfO₂ with 6.7 OH per nm²", "amorphous Si₃N₄ with 4.3 NH₂ and 4.3 NH per nm²"], "about": "Plane-wave PAW DFT on slabs in the DFT code, with no zero-point terms. Learned potentials proposed the packings, r²SCAN+rVV10 relaxed them, and any other method is a single point on those. Each energy is that of its own equation, and the full layer is by our own criterion. A lower packing may exist. This method's transition states missed our check against measurements: r²SCAN+rVV10 put 18 of 19, mostly of small molecules on silicon and metals, lower against the gas than experiments do, and was off by 0.38 eV on average (76% of their mean size, or 3.7 decades in a rate at 250 °C), and rev-vdW-DF2 by 0.30 eV (59%). A second check judged r²SCAN+rVV10's mean errors by pass marks that we fixed beforehand. Its measurements are mostly of small molecules, and its desorptions mostly of weakly bound ones, near 200 K. The 55 free-energy barriers to desorption from metals were 22% off, mostly too high, which passes, but is no better than guessing one value for all (rev-vdW-DF2 was 30% off, mostly too low, and misses). Without Au and Ag r²SCAN+rVV10's error is 32%, which would miss. The 31 on bare oxides and graphite were 18% off, which passes (rev-vdW-DF2 was 29% off, and misses). The 20 prefactors of desorption were 1.5 decades off, mostly too high, which only just passes, but is no better than guessing one value for all. The 16 free-energy barriers to a first reaction on metals were 26% off, mostly too low, which misses (rev-vdW-DF2 was 26% off, mostly too low, and misses). The 14 free-energy barriers to a layer's decomposition on metals were 51% off, mostly too high, which misses, and is no better than guessing one value for all (rev-vdW-DF2 was 50% off, and misses). The worst was four times too high, in a perfect layer that left its fragments no free site, and 3 more layers gave no value. The 10 chances that a precursor reacts at a collision were 4.2 decades off, too high in 8, which misses, and is no better than guessing one value for all (rev-vdW-DF2 was 4.0 decades off, too high in 8, and misses). About half of those references are our estimates from the dose that saturates a face, whereas the calculation is for its best site. The 12 chances that H₂ or CH₄ reacts at a collision with a metal were 1.6 decades off, too high in 12, which passes (rev-vdW-DF2 was 1.0 decades off, too high in 10, and passes). The 43 full layers' densities were 27% off, which misses. On metals the outcome was right for 42 of 43 molecules that react on heating, and 18 of 27 that leave whole, which misses. Another 5 of its slowest cases hadn't ended. No rate was checked for a precursor of Mo, Ru or Hf, on a native oxide, or for any precursor on a layer. These are calculated steps on ideal slabs, and no forecast of whether or where a film grows, even where the methods agree. A rule that we built on such steps called 22 of 50 published cases of selective deposition rightly (44%), where always saying “no selectivity” gets 25."}, {"for": ["bare Cu(111)", "bare Mo(110)", "bare Ru(0001)", "bare TiN(100)", "bare W(110)"], "about": "Plane-wave PAW DFT on slabs in the DFT code, with no zero-point terms. Learned potentials proposed the packings, r²SCAN+rVV10 relaxed them, and any other method is a single point on those. Each energy is that of its own equation, and the full layer is by our own criterion. A lower packing may exist. This method's transition states missed our check against measurements: r²SCAN+rVV10 put 18 of 19, mostly of small molecules on silicon and metals, lower against the gas than experiments do, and was off by 0.38 eV on average (76% of their mean size, or 3.7 decades in a rate at 250 °C), and rev-vdW-DF2 by 0.30 eV (59%). A second check judged r²SCAN+rVV10's mean errors by pass marks that we fixed beforehand. Its measurements are mostly of small molecules, and its desorptions mostly of weakly bound ones, near 200 K. The 55 free-energy barriers to desorption from metals were 22% off, mostly too high, which passes, but is no better than guessing one value for all (rev-vdW-DF2 was 30% off, mostly too low, and misses). Without Au and Ag r²SCAN+rVV10's error is 32%, which would miss. The 31 on bare oxides and graphite were 18% off, which passes (rev-vdW-DF2 was 29% off, and misses). The 20 prefactors of desorption were 1.5 decades off, mostly too high, which only just passes, but is no better than guessing one value for all. The 16 free-energy barriers to a first reaction on metals were 26% off, mostly too low, which misses (rev-vdW-DF2 was 26% off, mostly too low, and misses). The 14 free-energy barriers to a layer's decomposition on metals were 51% off, mostly too high, which misses, and is no better than guessing one value for all (rev-vdW-DF2 was 50% off, and misses). The worst was four times too high, in a perfect layer that left its fragments no free site, and 3 more layers gave no value. The 10 chances that a precursor reacts at a collision were 4.2 decades off, too high in 8, which misses, and is no better than guessing one value for all (rev-vdW-DF2 was 4.0 decades off, too high in 8, and misses). About half of those references are our estimates from the dose that saturates a face, whereas the calculation is for its best site. The 12 chances that H₂ or CH₄ reacts at a collision with a metal were 1.6 decades off, too high in 12, which passes (rev-vdW-DF2 was 1.0 decades off, too high in 10, and passes). The 43 full layers' densities were 27% off, which misses. On metals the outcome was right for 42 of 43 molecules that react on heating, and 18 of 27 that leave whole, which misses. Another 5 of its slowest cases hadn't ended. No rate was checked for a precursor of Mo, Ru or Hf, on a native oxide, or for any precursor on a layer. The agreement is also counted without RPBE, for lack of a dispersion term. These are calculated steps on ideal slabs, and no forecast of whether or where a film grows, even where the methods agree. A rule that we built on such steps called 22 of 50 published cases of selective deposition rightly (44%), where always saying “no selectivity” gets 25."}], "members": [{"member": "amorphous Al₂O₃ with 7.2 OH per nm²", "note": "EtSH + OH* → C₂H₅S* + H₂O, up to 4.5 per nm². Its own record lists a doubt.", "r²SCAN+rVV10": 0.22, "rev-vdW-DF2": 0.16, "optB88-vdW": 0.1, "HSE06-D3(BJ)": 0.0, "ωB97M-V": 0.16}, {"member": "amorphous HfO₂ with 6.7 OH per nm²", "note": "EtSH + OH* → C₂H₅S* + H₂O, up to 3.3 per nm².", "r²SCAN+rVV10": 0.04, "rev-vdW-DF2": 0.04, "optB88-vdW": -0.02, "HSE06-D3(BJ)": -0.19, "ωB97M-V": 0.02}, {"member": "amorphous Si₃N₄ with 4.3 NH₂ and 4.3 NH per nm²", "note": "EtSH + NH₂* → C₂H₅S* + NH₃, up to 3.4 per nm². Its own record lists a doubt.", "r²SCAN+rVV10": -0.19, "rev-vdW-DF2": -0.22, "optB88-vdW": -0.28, "HSE06-D3(BJ)": -0.34, "ωB97M-V": -0.21}, {"member": "bare Cu(111)", "note": "EtSH → C₂H₅S* + ½ H₂ (scission of its S–H bond), up to 6.1 per nm².", "r²SCAN+rVV10": -1.39, "rev-vdW-DF2": -1.13, "optB88-vdW": -1.17, "RPBE": -0.12}, {"member": "bare Mo(110)", "note": "EtSH → C₂H₅S* + ½ H₂ (a reaction in which its S–H bond parts), up to 5.9 per nm².", "r²SCAN+rVV10": -2.58, "rev-vdW-DF2": -2.39, "optB88-vdW": -2.39, "RPBE": -1.33}, {"member": "bare Ru(0001)", "note": "EtSH → C₂H₅S* + ½ H₂ (a reaction in which its S–H bond parts), up to 6.3 per nm².", "r²SCAN+rVV10": -2.17, "rev-vdW-DF2": -1.97, "optB88-vdW": -1.95, "RPBE": -0.81}, {"member": "bare W(110)", "note": "EtSH → C₂H₅S* + ½ H₂ (scission of its S–H bond), up to 6.1 per nm². Its own record lists a doubt.", "r²SCAN+rVV10": -2.43, "rev-vdW-DF2": -2.27, "optB88-vdW": -2.29, "RPBE": -1.25}]}]}